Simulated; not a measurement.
{"formula": "Mg3WO6", "space_group": "P2_1/c", "property": "point defect", "of": {"defect": "Mg vacancy", "site": ["Mg", "4e", 0.2287, 0.0527, 0.7363]}, "method": {"name": "r²SCAN supercell at one k-point, searched from several starting structures in PBEsol, corrected for its size, and set against HSE06's band edges", "program": "VASP 6.6.1, with our DFT code for the band edges and the permittivity, and pydefect 0.10.1 for the correction"}, "notes": ["The band edges are HSE06's, by our DFT code, 4.6 eV apart. Aligned by the mean electrostatic potential, HSE06's valence-band top lies 0.74 eV below r²SCAN's, and its conduction-band bottom 0.37 eV above r²SCAN's, whose gap is 3.52 eV with the supercell's settings. These values leave out spin–orbit coupling, which narrows the ground state's gap by 0.07 eV. Unless it is said below, a deep level stays put while those edges move, so its depth changes by that edge's shift.", "At a charge of 0 or above, the vacancy's holes can bond the anions around it in many ways. So further starting structures brought those anions together, or moved one towards the empty site. The most promising new structures, if any, were also relaxed in r²SCAN, and count where it finds them clearly lower. A still lower one isn't ruled out.", "The remaining notes are on the crystal's structure and ground state.", "In a wide-gap oxide of Ti, V, Nb, Ta, Mo or W, the gap in r²SCAN is typically 0 to 15% below the measured edge of absorption, by our tests."], "caution": "Some of these results are doubtful; see the notes after them.", "values": {"stable_charges": null, "transition_levels": null, "formation_energy_with_fermi_level_at_valence_band_top_eV": null, "formation_energy_with_fermi_level_in_mid_gap_eV": null}, "structure": {"cell": {"a": 5.095, "b": 5.3, "c": 9.093, "beta": 123.81}, "sites": [["Mg", "2a", 0, 0, 0], ["Mg", "4e", 0.2287, 0.0527, 0.7363], ["W", "2d", 0.5, 0, 0.5], ["O", "4e", 0.1316, 0.1764, 0.4456], ["O", "4e", 0.2507, 0.6978, 0.4172], ["O", "4e", 0.3925, 0.074, 0.2636]], "relaxed_in": "r²SCAN", "starting_structure": "a calculated one from the Materials Project"}, "ground_state": {"method": "r²SCAN", "program": "our DFT code", "energy_above_hull_meV_per_atom": 62, "magnetic_order": "none"}, "notes_on_the_results": {"notes": ["By its imaginary polar vibration the perfect crystal would distort at 0 K, and these numbers are for the undistorted form.", "Charges from +2 to −2 were calculated, in a supercell of 80 atoms whose images lie 10.2 Å apart. There, at one mean-value k-point, away from Γ, VASP relaxed 51 defect structures with PBEsol, and then, with r²SCAN, the best at each charge that the defect held. A relaxation stops, often at its first step in the second functional, once it is predicted to gain under 4 meV more in the first or 8 meV in the second, and that gain is counted. One that runs out of steps may have up to 50 meV left. The size correction (after Kumagai and Oba) uses a static permittivity taken as 19 to over 200 by axis. In our DFT code's perturbation theory with r²SCAN a polar vibration is imaginary, at 64i cm⁻¹, so the crystal has no static permittivity of its own, and that vibration is taken as real and very soft. Of two sites it is on the one that is lowest at a charge of −2, by 0.84 eV in PBEsol. Its other charges were started only there, and on another site its levels may differ.", "The defect's levels aren't settled, since the perfect crystal itself gains by the distortion that the defect sets off.", "What follows is what came out all the same, and none of it is settled. Started from the distortion around one of the defect's states, the perfect supercell falls by 0.11 eV in PBEsol, and each state's energy may hold a gain of that kind. As the Fermi level rises through the gap, the defect's charge goes from +2 to −2. (+2/−2) isn't settled: at a charge of +1, its electron might trap itself in so polar a crystal, and no distortion that would trap it was calculated. Whatever that state's energy, the charges +2 and 0 cross 1.76 eV above the valence-band top and 2.87 eV below the conduction-band bottom. The charge of −2 may not be stable at all, since the state at a charge of +1 may lie lower.", "At a charge of −2, its 6 nearest O (at first 2.04 to 2.49 Å away) move about 0.15 Å outwards. At a charge of +2, its 6 nearest O (at first 2.04 to 2.49 Å away) move by up to 0.7 Å outwards and 0.1 Å inwards, and 4 atoms have between them formed 2 O–O bonds of 1.52 Å.", "At a charge of 0 it can rearrange, but the best such structure that was found misses being stable by 0.46 eV where it comes nearest: its 6 nearest O (at first 2.04 to 2.49 Å away) move by up to 0.2 Å outwards and 0.2 Å inwards, and two O have formed a bond of 1.51 Å.", "Formation energy, not settled: 0.95 eV with the Fermi level in mid-gap (−0.53 eV at the valence-band top and −3.69 eV at the conduction-band bottom), under the conditions of growth that favour the defect most, with a chemical potential, counted from the element at 0 K, of −4.85 eV for Mg, in equilibrium with O₂ gas at 1000 K and 1 bar and solid MgO from the Materials Project. Under the conditions that favour it least, it costs 2.23 eV more. Where the energy is below zero, the defect would form until it had moved the Fermi level. These energies put the crystal 62 meV per atom above its competing phases of other formulas, so it is taken as level with them, which narrows the chemical potentials' range or fixes them.", "At a charge of −1 the defect can capture an electron from the conduction-band bottom, which frees 3.11 eV. Its luminescence isn't settled, since its levels aren't, so these numbers are only for information. The atoms then move, by 3.2 amu^½ Å in mass-weighted distance, and give 1.47 eV to phonons, so the emission peaks at 1.63 eV. Of that relaxation, 0.47 eV is the correction for the cell's size, mostly for the ions' polarisation beyond it. The motion and its forces are only those within the cell. By the forces that set off that motion, the phonons' mean energy is 53 meV, and so the Huang–Rhys factor is 28. That makes the band 0.66 eV wide at half its height in the cold, and 0.75 eV at 300 K. The two states' parabolas cross 0.45 eV up, which is the classical barrier to capture without light. Any error in HSE06's gap passes into these energies. This capture is at the level (−1/−2), 1.53 eV above the valence-band top and 3.11 eV below the conduction-band bottom. That isn't among the levels above, since the state at a charge of −1 misses being stable by 0.00 eV where it comes nearest. In that state the hole traps itself. 75% of its orbital is on one O, with 11% on another O nearby. The first O's 3 bonds to Mg, of 2.02 to 2.08 Å, lengthen by between 0.04 and 0.09 Å, and its bond to W, of 2.02 Å, lengthens by 0.27 Å.", "These further numbers aren't settled. A state at a charge of +1 isn't counted, since this method can't put a further, loosely held hole on the same footing as the trapped first one. If it is counted, then by r²SCAN's own states, at +2, +1, 0, −1 and −2, without the trapped one, (+2/−2) lies 1.53 eV above the valence-band top, and the metastable (+2/+1) lies 1.81 eV above the valence-band top.", "The remaining notes are on the crystal's structure and ground state.", "Another structure of this formula, one from Alexandria in space group R-3, lies 29 meV per atom below the crystal."], "on_the_method": {"known_error": "This sort of defect wasn't checked systematically, but donors' levels deeper than 0.1 eV were 0.4 eV from measured ones on average, and anion vacancies' 0.6 eV; formation energies were 0.5 eV off for Schottky and Frenkel pairs, nearly all in halides, and a like calculation of neutral oxygen vacancies was 0.8 eV off."}}, "run_times": {"this_property": ["Our DFT code, r²SCAN single point (20 atoms, 54 k-points): 6 s on 4 vCPUs (AMD EPYC 9R45).", "Our DFT code, HSE06 single point with band energies (20 atoms, 24 k-points, bands at 3 k-points): 44 s on 16 vCPUs (AMD EPYC).", "Our DFT code, r²SCAN single point with band energies (20 atoms, 96 k-points, bands at 4 k-points): 16 s on 4 vCPUs (AMD EPYC).", "Our DFT code, r²SCAN DFPT Γ-point phonons, permittivity and Born charges with their ground state (20 atoms, 54 k-points, further k-points of its own for the field's response): 45 s on 16 vCPUs (AMD EPYC).", "pydefect, finite-size charge corrections, 46 runs: 2 to 9 s each on 4 vCPUs, summing to 2.1 min.", "Its runs, timed or not, include those on the perfect crystal, and any on an element, but not those behind its hull of competing phases."]}}